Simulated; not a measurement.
{"formula": "Sr2Ni3CuSi2", "space_group": "P3m1", "property": "surface energy and work function", "of": {"face": "(0 0 0 1)", "terminations": ["half a plane of Sr, with Ni at 2.22 Å beneath it as cut", "half a plane of Sr, with Cu at 2.30 Å beneath it as cut"]}, "method": {"name": "r²SCAN on a slab", "program": "dft", "known_error": "In our r²SCAN tests, work functions were 0.2 eV too low on average and up to 0.7 (37 faces of 16 crystals), and five elements' mean surface energies within 21% of measurement; compounds' are untested."}, "notes": ["The slab has no spin, so any moment that Ni would take up at the face is left out.", "The surface stress is rough: in our test on one face of a metal, it went from 0.8 to 1.9 N/m with the mesh and the thickness.", "The cut leaves half of one plane on each side, and a face that ends in a whole plane can have very different values.", "The cut breaks 17.7 Sr–Ni (2.92 to 3.22 Å), 10.6 Sr–Cu (3.27 Å) and 10.6 Sr–Si (3.47 Å) bonds per nm², besides 10.6 Sr–Si (3.64 Å) contacts, for the two new faces together.", "The slab's two sides differ, so its energy and stress are their means, and any pair of numbers is in the order of the terminations.", "The slab is bare and stoichiometric. A learned potential (PET-OMat) chose its cut and starting positions, from which r²SCAN relaxed it, with its middle held. A reconstruction may have been missed, and no other thickness was tried."], "structure": {"cell": {"a": 4.034, "c": 10.536}, "sites": [["Sr", "1a", 0, 0, 0], ["Sr", "1b", "1/3", "2/3", 0.4933], ["Ni", "1a", 0, 0, 0.2774], ["Ni", "1a", 0, 0, 0.716], ["Ni", "1b", "1/3", "2/3", 0.211], ["Cu", "1b", "1/3", "2/3", 0.782], ["Si", "1c", "2/3", "1/3", 0.2446], ["Si", "1c", "2/3", "1/3", 0.7347]], "relaxed_in": "r²SCAN", "starting_structure": "a calculated one from the Open Quantum Materials Database", "slab": {"atoms": 16, "thickness_A": 10.5, "surface_cell": {"a": 4.03, "b": 6.99, "gamma": 90.0}}}, "values": {"mean_surface_energy_J_per_m2": 1.06, "work_function_eV": [2.38, 2.68], "mean_tensile_surface_stress_averaged_over_directions_N_per_m": 0.7, "outer_atoms_move_out_from_slab_middle_A": [{"Sr": -0.22}, {"Sr": -0.22}]}, "ground_state": {"method": "r²SCAN", "program": "dft", "energy_above_hull_meV_per_atom": 8, "magnetic_order": "none"}, "notes_on_the_results": {"notes": ["Another cut of this face gives 1.0 J/m², as the mean of its two sides."]}, "run_times": {"this_property": ["The learned potential PET-OMat, first guess at the structure, which DFT may not use (8 atoms): 9 s on 4 vCPUs (AMD EPYC).", "The learned potential PET-OMat, screening and relaxations of candidate slabs, 3 runs (at most 112 atoms): from 51 s (1 face) to 3.9 min (14 faces) on 16 vCPUs, summing to 5.7 min.", "r²SCAN relaxation in a fixed cell (8 atoms, 81 k-points, cell with vacuum, 4 steps): 26 s on 4 vCPUs (Intel Xeon).", "r²SCAN relaxation in a fixed cell, 6 runs (cell with vacuum): from 27 s (16 atoms, 54 k-points, 4 steps) to 3.4 min (64 atoms, 20 k-points, 5 steps) on 16 vCPUs (AMD EPYC), summing to 10 min.", "r²SCAN single point (8 atoms, 196 k-points, cell with vacuum): 28 s on 4 vCPUs (Intel Xeon).", "r²SCAN single point, 13 runs: from 11 s (8 atoms, 1,372 k-points) to 5.8 min (64 atoms, 35 k-points, cell with vacuum) on 16 vCPUs (AMD EPYC), summing to 21 min.", "Together these used 9.8 vCPU-hours.", "These runs were for 7 cuts of its faces together."]}}